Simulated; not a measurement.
{"formula": "ScRu2B3", "space_group": "Cmcm", "property": "magnetic ground state among collinear orders", "method": {"name": "r²SCAN", "program": "dft", "known_error": "On metals with no moment on V to Ni or in an f shell in our tests, it told rightly whether a magnet has a net moment or is an antiferromagnet in 4 of 7, gave moments to 7 of 18 that have no magnetic order, and made weak magnets' moments several times too large. Its competing phases and elements may have used one too. Put on one zero, their energies agreed within 0.13 meV per atom in nine of ten, but about one magnetic run in fifty ended in another state."}, "notes": ["The moments are spins alone, and a site's is that within a sphere whose radius is about 0.4 of its atom's shortest bond.", "A label such as Ru2 counts that element's sites, in the structure's order.", "The polarisation is averaged over about 0.1 eV."], "caution": "Some of these results are doubtful; see the notes after them.", "values": {"magnetic_order": "ferromagnetic", "kind_of_order_is_decided_in_this_method": false, "net_moment_μB_per_formula_unit": 0.08, "magnetisation_T": 0.014, "site_moments_μB": {"Ru2": 0.07}, "spin_polarisation_at_fermi_level_percent": 45, "list_of_orders": [{"order": "parallel spins", "energy_meV_per_magnetic_atom": 0}, {"order": "no moments", "energy_meV_per_magnetic_atom": 1.3}]}, "structure": {"cell": {"a": 3.011, "b": 15.366, "c": 5.462}, "sites": [["Sc", "4c", 0, 0.3738, 0.25], ["Ru", "4a", 0, 0, 0], ["Ru", "4c", 0, 0.162, 0.25], ["B", "4c", 0, 0.5501, 0.25], ["B", "8f", 0, 0.2441, 0.593]], "relaxed_in": "r²SCAN", "starting_structure": "a calculated one from the Open Quantum Materials Database"}, "ground_state": {"method": "r²SCAN", "program": "dft", "energy_above_hull_meV_per_atom": 13}, "notes_on_the_results": {"notes": ["By their coarse meshes of k-points, the list's energies can be several meV off.", "The magnetic order is undecided, since the lowest states are too close to rank with confidence. The values are for one of them. DFT often gives a metal weak moments that the real one lacks, so this one's may not be real.", "This is the lowest state found from seven collinear starts. The list's distances and energies, per magnetic atom, are from rougher runs with fewer k-points, on the structure relaxed from parallel spins. With the two compared states relaxed and with the full k-points, the best other state lies 0.6 meV per magnetic atom higher. The atoms that count as magnetic here are half of the Ru."]}}